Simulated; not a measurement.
{"property": "adsorption energy", "adsorbate": "AcOH", "adsorbate_name": "acetic acid", "adsorbate_formula": "C2H4O2", "surface": "bare NiAl(110)", "series": ["Adsorption of the carboxylic acids, RCOOH, on bare NiAl(110), changing the group R", "Adsorption of AcOH on bare silicides and aluminides, changing the compound"], "definition": "The energy of the slab with one adsorbate, less those of the relaxed clean slab and the free adsorbate, so that a negative one means binding. It has no zero-point, thermal or spin–orbit term.", "method": "Plane-wave PAW DFT, with a dipole correction and Gaussian smearing of 0.2 eV, extrapolated to none. r²SCAN+rVV10 relaxed the slabs at a cutoff of 570 eV with a shifted 2×2 mesh, and their energies are single points with a Γ-centred 3×3 mesh. rev-vdW-DF2 and vdW-DF2 each relaxed the lowest structure and its references again, with no search of its own (so a looser form may be lower in it) and with the slab scaled to its own lattice, at 510 eV (570 for vdW-DF2). The free adsorbate is in a box, at Γ with 0.01 eV of smearing. The DFT code's cutoffs are the middle of a smooth edge, and its single points have its search for lower electronic states. The slab's runs have no spin.", "slab": "The slab was cut from the bulk crystal, with 4 atomic layers. The lowest 2 are held at the bulk's places. Its cell has 32 Ni and 32 Al, and one adsorbate on one side, which is 1.08 per nm².", "search": "The learned potential PET-MAD with D3 and another learned potential proposed poses from 240 starts and 48 further moves. DFT took a few steps in 11 trials, and went on to relax 5. The search was for the whole molecule, and didn't look for its reactions, whose products may lie much lower. Starts were put in contact, so a barrier may lie between the gas and a structure here.", "known_errors": "Against 16 measured energies of NH₃ and small organic molecules on Cu, Ag, Au and Pt, r²SCAN+rVV10 failed our check. It missed them by 0.22 eV on average (31% of their mean), always binding too strongly, and changes between like cases by 0.22 eV (42%). The other methods' errors in the energies were 11% in rev-vdW-DF2, 34% in vdW-DF2 and 55% in RPBE (4 cases). Against the RPA on its own structures, on Cu, Ru, Mo and TiN, r²SCAN+rVV10 bound molecules more strongly by 0.42 eV on average (44%, in 38 cases), and atoms and radicals by 0.45 eV (12%, in 17). rev-vdW-DF2 did so by 21% and 13%. In 70 random cases, two searches that were at least as thorough as this one differed by over 0.05 eV in five (by up to 1.2 eV, or about 50%), and in a sixth only one of them found a minimum with the molecule whole. So a lower structure is missed in a few per cent or more. In 25 cases, 1.3 to 2 times the area moved the energy by 0.02 eV on average (1%), and 0.19 at most. On ten metallic faces two more held layers moved CO's and O's energies by 0.06 eV on average (2%), and by 0.13 at most.", "adsorption_energy_eV": {"r²SCAN+rVV10": -0.96, "rev-vdW-DF2": -0.85, "vdW-DF2": -0.59}, "agreement": "The 3 functionals agree on the sign. They span 0.37 eV, or 39% of r²SCAN+rVV10's value.", "lower_product_from_another_start": {"about": "So in r²SCAN+rVV10 the whole adsorbate is at best metastable. The barrier to this wasn't calculated and may be high, and other products may lie lower.", "binding": "It is split into C2H3O (bonded to the surface's Al and Ni) and OH (bonded to the surface's Al and Ni). Within the adsorbate 1 C–O bond opened.", "energy_from_the_same_zero_eV": {"r²SCAN+rVV10": -1.25, "rev-vdW-DF2": -1.04, "vdW-DF2": -0.91}}, "log10_of_the_desorption_rate_per_s": {"about": "Only an estimate, which takes the binding energy for the barrier. Its prefactor of 1e16 per second is assumed, and could be off by two or three powers of ten. Each 0.1 eV of error in the energy is about another, and r²SCAN+rVV10 mostly binds too strongly, so the true rate is probably higher, and may lie outside the range. A reaction may come first.", "150 °C": {"r²SCAN+rVV10": 5, "range_over_the_functionals": [5, 9]}, "300 °C": {"r²SCAN+rVV10": 8, "range_over_the_functionals": [8, 11]}}, "in_r²SCAN+rVV10": {"geometry": {"about": "A bond here is a distance within 0.4 Å of the sum of two covalent radii, or 0.3 Å with H.", "binding": "1 of its O is bonded to 1 Al of the surface.", "bonds_to_the_surface": {"adsorbate O (which had bonds to 1 C) to surface Al": {"ang": [1.93], "bond_index_ICOBI": [0.39]}}, "height_of_its_lowest_O_over_the_outermost_Al_and_Ni_ang": 2.23, "its_most_changed_bonds_free_and_adsorbed_ang": {"C–O": [[1.356, 1.3], [1.203, 1.243]], "O–H": [[0.968, 1.013]], "C–C": [[1.496, 1.486]]}, "largest_move_in_the_slab_but_for_H_ang": {"Al": 0.21}, "shortest_distance_to_its_periodic_images_ang": 7.38}, "parts_of_the_energy_eV": {"straining_the_slab": 0.1, "straining_the_adsorbate": 0.18, "joining_the_two_in_those_shapes": -1.24}, "rVV10's_term_within_the_whole_eV": -0.23, "bader_charges_e": {"net_on_the_adsorbate's_atoms": -0.17, "at_its_closest_bonds_before_and_after": {"adsorbate O (which had bonds to 1 C)": [-1.23, -1.39], "surface Al": [1.51, 1.86]}}, "dipole_of_the_free_adsorbate_debye": 1.77, "work_function_clean_and_covered_eV": [4.87, 3.62], "other_relaxed_structures": [{"binding": "2 of its O are each bonded to 1 Al of the surface; 1 of its C is bonded to 1 Ni of the surface.", "closest_bonds": ["adsorbate O (which had bonds to 1 C) to surface Al, 1.80 Å", "adsorbate C (which had bonds to 1 C and 2 O) to surface Ni, 1.98 Å"], "energy_from_the_same_zero_eV": -0.89}], "structure": {"about": "In Å, from the slab's nearest atom, with z along the outward normal.", "cell_ang": [[11.43, 0.0, 0.0], [-5.715, 8.082, 0.0], [0.0, 0.0, 27.0]], "adsorbate": ["C -0.13 -0.40 4.25", "C 0.33 -0.66 2.86", "O -0.11 0.03 1.92", "O 1.17 -1.64 2.72", "H -0.28 0.66 4.40", "H 0.57 -0.81 4.98", "H -1.09 -0.90 4.38", "H 1.37 -1.80 1.74"], "nearest_atoms_of_the_slab": ["Al 0.00 0.00 0.00", "Ni 1.43 -2.02 -0.43", "Al 2.86 0.00 -0.24", "Al 0.00 -4.03 -0.22", "Al 2.85 -4.04 -0.21", "Ni -1.45 2.02 -0.43", "Ni -1.45 -2.02 -0.42", "Ni 1.43 2.02 -0.42", "Al -2.88 0.00 -0.23", "Ni 4.28 -2.02 -0.41"]}}, "as_the_other_functionals_relaxed_it": {"rev-vdW-DF2": {"lattice_longer_by_percent": 0.8, "bond_from_its_O_to_Al_ang": 1.95}, "vdW-DF2": {"lattice_longer_by_percent": 2.8, "bond_from_its_O_to_Al_ang": 2.01}}, "orbital_levels_from_the_vacuum_eV": {"about": "An empty level within 1.2 eV of the vacuum is left out.", "r²SCAN+rVV10": {"free_adsorbate": {"highest_filled": -6.82}}}, "runs_below": "They are those on the slab with its adsorbate, and any that ran out of memory. The references' had like inputs, and are left out with their warnings. The first steps were stopped after six on purpose, which the DFT code can call a failure.", "run_times": ["relaxations with a learned potential, and not DFT (72 atoms): 33 s on one shared H100.", "search for poses with the learned potential PET-MAD-S 1.6.0 and D3 (72 atoms): 980 s on 16 vCPUs (AMD EPYC).", "r²SCAN+rVV10 first steps from several poses in the DFT code, 4 runs (72 atoms): 208 to 464 s each on 8 vCPUs (AMD EPYC, Intel Xeon).", "r²SCAN+rVV10 relaxation, 5 runs (72 atoms): 46 to 664 s each on 8 vCPUs (AMD EPYC, Intel Xeon).", "r²SCAN+rVV10 single point, 5 runs (72 atoms): 215 to 348 s each on 8 vCPUs (AMD EPYC, Intel Xeon).", "rev-vdW-DF2 relaxation, 2 runs (72 atoms): 99 to 160 s each on 8 vCPUs (AMD EPYC, Intel Xeon).", "rev-vdW-DF2 single point, 2 runs (72 atoms): 52 to 197 s each on 8 vCPUs (AMD EPYC, Intel Xeon).", "vdW-DF2 relaxation, 2 runs (72 atoms): 276 to 342 s each on 8 vCPUs (AMD EPYC).", "vdW-DF2 single point, 2 runs (72 atoms): 71 to 280 s each on 8 vCPUs (AMD EPYC, Intel Xeon)."]}